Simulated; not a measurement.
{"formula": "Ca3Mo2Si3O12", "space_group": "Ia-3d", "property": "dielectric response", "method": {"name": "PBEsol+U (U = 4.38 eV on Mo) perturbation theory, at 0 K, in its magnetic order", "program": "dft", "known_error": "In our tests of PBEsol on magnetic insulators, nearly all with a U, the electronic permittivity was typically 17% above the measured one (17 crystals, whose mean errors ran from 5 to 40%), and the static one typically 15% off, mostly too high, and at worst by about 43% (19, many measured at room temperature), but no tested crystal had a moment on a 4d or 5d metal."}, "notes": ["The indices and the reflectance, at normal incidence, hold well below the gap and above the vibrations, and the polarisability is by Clausius and Mossotti's relation.", "Tensors have x along a and y in the plane of a and b, and a Born tensor is that of the atom at its site's listed position, with a row for each direction of the field.", "The listed frequencies are harmonic, at Γ and transverse, with each degenerate set given once. Stability away from Γ wasn't calculated.", "The remaining notes are on the crystal's structure and ground state.", "The gap in r²SCAN+U may be too narrow, but a U on Mo or W can also open a gap in a crystal that is really a metal.", "r²SCAN+U can choose the wrong magnetic order, or give one to a crystal that really has none."], "values": {"static_permittivity": 9.65, "electronic_permittivity": 3.74, "ionic_permittivity": 5.91, "refractive_index": 1.93, "principal_refractive_indices": [1.934, 1.934, 1.934], "birefringence": 0.0, "reflectance_below_the_gap": 0.101, "electronic_polarisability_Å3_per_formula_unit": 26.2, "static_permittivity_tensor": [[9.65, 0, 0], [0, 9.65, 0], [0, 0, 9.65]], "electronic_permittivity_tensor": [[3.74, 0, 0], [0, 3.74, 0], [0, 0, 3.74]], "born_charges_e": [{"site": "Ca", "mean": 2.51, "tensor": [[2.62, 0, 0], [0, 2.45, 0.16], [0, 0.16, 2.45]]}, {"site": "Mo", "mean": 3.17, "tensor": [[3.17, -0.39, -0.21], [-0.21, 3.17, -0.39], [-0.39, -0.21, 3.17]]}, {"site": "Si", "mean": 3.44, "tensor": [[3.72, 0, 0], [0, 3.31, -0.47], [0, 0.47, 3.31]]}, {"site": "O", "mean": -2.02, "tensor": [[-1.82, 0.09, -0.49], [0.09, -1.53, -0.07], [-0.68, 0.15, -2.7]]}], "infrared_active_frequencies_cm-1": [116, 124, 174, 184, 199, 264, 285, 299, 332, 347, 400, 479, 508, 570, 809, 815, 870], "permittivity_that_each_adds": [0.2, 0.02, 1.08, 0.48, 0.0, 0.0, 0.19, 1.29, 0.01, 0.8, 0.42, 0.0, 0.39, 0.0, 0.6, 0.14, 0.29], "other_optical_frequencies_cm-1": [117, 126, 140, 146, 150, 155, 159, 160, 166, 172, 190, 197, 198, 208, 209, 219, 228, 234, 243, 246, 248, 259, 266, 280, 286, 287, 290, 293, 301, 308, 309, 320, 321, 331, 335, 342, 349, 354, 356, 356, 360, 390, 392, 397, 401, 415, 419, 420, 442, 445, 445, 471, 480, 497, 526, 532, 534, 537, 549, 566, 567, 579, 611, 814, 818, 828, 829, 833, 838, 839, 840, 843, 850, 865, 866, 897, 905, 907, 954, 977], "highest_polar_longitudinal_frequency_cm-1": 960}, "structure": {"cell": {"a": 12.285}, "sites": [["Ca", "24c", 0.125, 0, 0.25], ["Mo", "16a", 0, 0, 0], ["Si", "24d", 0.375, 0, 0.25], ["O", "96h", 0.0409, 0.0518, 0.6599]], "relaxed_in": "r²SCAN+U (U = 2.7 eV on Mo)", "starting_structure": "a calculated one from the Alexandria database"}, "ground_state": {"method": "r²SCAN+U", "program": "dft", "energy_above_hull_meV_per_atom": 0, "magnetic_order": "antiferromagnetic"}, "notes_on_the_results": {"notes": ["Perturbation theory here doesn't take r²SCAN+U with spin, so the crystal was relaxed again in PBEsol+U, with a U of 4.38 eV on Mo. These results are for that crystal, and the structure that is given is the one from which it began. The new cell is 0.8% smaller, and its gap on the k-mesh is 3.31 eV.", "Of the 5.91 that the ions add to the mean permittivity, 1.29 comes from the vibration at 299 cm⁻¹ (kinetic energy 59% O, 22% Ca and 11% Mo), 1.08 from that at 174 cm⁻¹ (79% Ca and 10% O) and 0.80 from that at 347 cm⁻¹ (53% O, 27% Mo, 11% Si and 10% Ca). The lowest vibration that adds 0.1 or more is at 116 cm⁻¹ (39% Ca, 39% Mo and 19% O), and adds 0.20. The polar vibrations' mean frequency, weighted by what each adds and taken over inverse squares, is 249 cm⁻¹.", "The lowest optical vibration's kinetic energy is 39% Ca, 39% Mo and 19% O, and the highest one's 60% O and 40% Si.", "The structure's symmetry forbids piezoelectricity."]}, "run_times": {"this_property": ["PBEsol+U single point, 2 runs (80 atoms, spin-polarised): 36 s (4×4×4 k-mesh) and 43 s (3×3×3 k-mesh) on 16 vCPUs (AMD EPYC).", "PBEsol+U relaxation (80 atoms, 3×3×3 k-mesh, spin-polarised, 5 steps): 4.2 min on 16 vCPUs (Intel Xeon).", "PBEsol+U single point with band energies, 2 runs (80 atoms, 4×4×4 k-mesh, spin-polarised): 92 s (bands at 4 k-points) and 1.9 min (bands at 8 k-points) on 16 vCPUs (Intel Xeon).", "PBEsol+U DFPT Γ-point phonons, permittivity and Born charges with their ground state (80 atoms, 3×3×3 k-mesh, spin-polarised): 2.0 h on 32 vCPUs (AMD EPYC).", "Together these used 66 vCPU-hours."]}}